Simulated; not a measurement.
{"formula": "Sr2YbMoO6", "space_group": "P2_1/c", "property": "magnetic ordering temperature, exchange couplings and magnons", "method": {"name": "r²SCAN linear response, with a classical Monte Carlo", "program": "The DFT code and UppASD 6.0.2", "known_error": "On insulators it came within a fifth of the measured ordering temperature for 10 of 16 in our first test, but within a quarter for only 3 of 11 in a second, where it gave 0.5 to 5 times the measured one."}, "notes": ["The spins are turned slightly, with all the electrons free to relax, and the energy is mapped on E = −Σ J e·e over pairs of unit vectors, so a positive J favours parallel spins.", "The response is on a k-mesh of 360 points, with 212 empty bands and a smearing of 0.1 eV.", "The response leaves out the U with which the crystal was relaxed.", "The Curie–Weiss temperature is much rougher than an ordering temperature, and can have the wrong sign where couplings compete.", "The remaining notes are on the crystal's structure and ground state.", "r²SCAN binds trivalent Yb too weakly, by about 0.6 eV for each Yb atom beyond its usual error, and divalent YbCl₂ by 0.4, in our tests against measurement. It also puts Yb's filled 4f levels too high, which narrows the gap of a compound of divalent Yb or closes it.", "Beside the open 4f shell of trivalent Ce, Eu or Yb, the gap in r²SCAN+U usually opens at the 4f levels, and was 4 to 8 times too narrow in our tests on five oxides.", "r²SCAN+U can choose the wrong magnetic order, or give one to a crystal that really has none."], "caution": "Some of these results are doubtful; see the notes after them.", "structure": {"cell": {"a": 5.761, "b": 5.788, "c": 9.974, "beta": 124.74}, "sites": [["Sr", "4e", 0.2569, 0.0343, 0.752], ["Yb", "2a", 0, 0, 0], ["Mo", "2d", 0.5, 0, 0.5], ["O", "4e", 0.1894, 0.0174, 0.2632], ["O", "4e", 0.2681, 0.694, 0.0354], ["O", "4e", 0.3421, 0.2229, 0.0401]], "relaxed_in": "r²SCAN+U (U = 2.7 eV on Mo)", "starting_structure": "a calculated one from the Open Quantum Materials Database"}, "values": {"curie_temperature_K": null}, "ground_state": {"method": "r²SCAN+U", "program": "dft", "energy_above_hull_meV_per_atom": 0, "magnetic_order": "ferrimagnetic"}, "notes_on_the_results": {"notes": ["Because of the f moments of Yb, none of the figures below is given as a value.", "In this calculation it is a metal, although the ground state has a gap, so what follows are a metal's couplings and may be far from the insulator's. Its spins are Yb 0.64 and Mo 0.64 μB, with what they induce around them. Spin–orbit coupling is left out, and the functional describes the f moments of Yb badly, so what follows may be far from the truth.", "The chief couplings in meV, each with the first atom's number of such neighbours and how their spins lie: Yb–Mo −8.4 (2 at 4.08 Å, opposed), −2.6 (2 at 4.08 Å, opposed), −9.0 (2 at 4.10 Å, opposed); Mo–Mo +2.5 (4 at 5.76 Å, parallel), +0.6 (2 at 5.76 Å, parallel), +0.8 (2 at 5.79 Å, parallel), +2.6 (4 at 5.80 Å, parallel), +1.3 (2 at 8.17 Å, parallel), +0.3 (2 at 8.17 Å, parallel). They are chosen by strength, number and nearness, and the strongest left out is Mo–Mo +1.2 (2 at 8.20 Å, parallel).", "All of one atom's couplings add up to: Yb +38.2, Mo +66.4 meV. In such a sum each counts as positive where it favours this order. The model fades them out between 7 and 14 Å, and each sum is of the faded ones, though the chief couplings are given whole. In the model, parallel spins lie 39 meV per spin above this order, with the structure held.", "In the model this order is stable against every small turn, so no spiral, canting or other order lies lower.", "In a classical Monte Carlo (UppASD) it orders at 162 K, against 212 K in mean field. Moments this small change their size as they turn, which the model leaves out, so the temperatures may be wrong by a factor of two or more. The Curie–Weiss temperature is −99 K.", "Magnons, by UppASD's linear spin-wave theory without anisotropy: their band is 246 meV wide, and long waves travel at 66 km/s in the fastest direction and 52 in the slowest. The higher magnons would be broadened by the electrons' spin flips.", "The remaining notes are on the crystal's structure and ground state.", "A further run with spin–orbit coupling ended with markedly other moments than the ground state's, which may or may not be the coupling's doing."]}, "run_times": {"this_property": ["r²SCAN single point (20 atoms, 60 k-points, spin-polarised, light settings): 2.0 min on 16 vCPUs (AMD EPYC).", "r²SCAN single point with exchange couplings (20 atoms, 360 k-points, spin-polarised): 35 min on 32 vCPUs (AMD EPYC).", "UppASD, classical Heisenberg Monte Carlo temperature scan with the model's ground state and spin waves (4 spins and 340 couplings per cell, supercells of some thousands of spins): 17 s on 16 vCPUs (Intel Xeon).", "Together these used 19 vCPU-hours."]}}